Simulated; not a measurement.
{"formula": "SnP2O7", "space_group": "P-1", "property": "spin–orbit splittings at the band edges", "method": {"name": "r²SCAN with spin–orbit coupling", "program": "dft", "known_error": "In our tests on 11 semiconductors with no atom heavier than tellurium, r²SCAN's split-off energies were typically 5% under the measured ones (in Carrier and Wei, arXiv:cond-mat/0403409), while its gaps are usually too narrow, and its spin splittings have had only one test against measurement (Sakano et al., arXiv:1205.3005)."}, "notes": ["The bands, and so the gap, were made self-consistent with spin–orbit coupling, with no atom moved.", "The crystal has an inversion, which with time reversal keeps every level twofold, so no band's spins are split.", "Coordinates of k are in the reciprocal axes of the conventional cell.", "The remaining notes are on the crystal's structure and ground state.", "The gap in r²SCAN is typically 20 to 30% too narrow, by our tests."], "values": {"r²SCAN_gap_without_the_coupling_eV": 5.08, "r²SCAN_gap_with_the_coupling_eV": 5.08, "valence_top_at": "zone-boundary point k = (0, 0.5, 0)", "conduction_bottom_at": "Γ", "valence_spin_splitting_meV": 0, "valence_spin_splitting_coefficient_α_eV_Å": 0, "conduction_spin_splitting_meV": 0, "conduction_spin_splitting_coefficient_α_eV_Å": 0}, "structure": {"cell": {"a": 5.116, "b": 6.764, "c": 8.415, "alpha": 68.66, "beta": 88.81, "gamma": 88.8}, "sites": [["Sn", "2i", 0.2419, 0.2104, 0.2312], ["P", "2i", 0.2474, 0.1161, 0.6636], ["P", "2i", 0.2768, 0.4512, 0.8127], ["O", "2i", 0.0356, 0.9407, 0.2842], ["O", "2i", 0.0958, 0.6414, 0.7396], ["O", "2i", 0.1765, 0.2867, 0.9781], ["O", "2i", 0.2857, 0.344, 0.6733], ["O", "2i", 0.3099, 0.1494, 0.4804], ["O", "2i", 0.4372, 0.9623, 0.7866], ["O", "2i", 0.4439, 0.4843, 0.1746]], "relaxed_in": "r²SCAN", "starting_structure": "a calculated one from the Materials Project"}, "ground_state": {"method": "r²SCAN", "program": "dft", "energy_above_hull_meV_per_atom": 0, "magnetic_order": "none"}, "notes_on_the_results": {"notes": ["Without the coupling, neither edge is a threefold level that lies clear of the other bands, so no split-off energy is given."]}, "run_times": {"this_property": ["r²SCAN+SOC single point with band energies (20 atoms, 45 k-points, with a search for the band edges over many further k-points): 22 s on 16 vCPUs (AMD EPYC)."]}}